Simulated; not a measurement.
{"material": "amorphous C₅₄H₄₆ at 2.393 g/cm³", "family": "covalent amorphous films", "design": {"base": "C", "second": "H", "second_percent": 46, "third": null, "third_percent": 0, "fourth": null, "fourth_percent": 0, "packing": 102}, "nominal_atomic_percent": {"C": 54.0, "H": 46.0}, "method": "One cell of this glass, which learned potentials quenched from the melt and DFT then relaxed. One cell's values scatter about the glass's. Springs hindered gas molecules from forming while it was hot, and where there is Si they also hinder any O from bonding to C or H. The density is an input. So fast a quench leaves far more dangling bonds than a real film has, and the composition may really crystallise or unmix. VASP then calculated the cells in r²SCAN+rVV10 at one k-point, without spin. A cell counts as relaxed if no force is over 0.15 eV/Å. A learned potential proposes how the ions follow a strain or a field, and directions in which it slides are pinned. That can leave one cell's modulus a fifth too high. The moduli are Voigt's averages, an upper bound. Neighbours are counted within 0.4 Å of the sum of their covalent radii but not across four-membered rings, and their means are over the atoms other than hydrogen. The mean bond length averages each kind of bond's median, and leaves out bonds to hydrogen. The formation energy is from the elements' crystals and molecules, whose runs had their own cutoff and k-meshes, with no correction. The electrons' responses are plain r²SCAN's. The spectrum is of independent electrons on a finer mesh, with the empty bands raised by HSE06's shift. The index is at 633 nm, from ε∞ in a finite field, with that spectrum's dispersion. A defect's absorption can pull a cell's index below √ε∞.", "check_against_measurements": {"summary": "Against measurements on deposited films, at their measured densities, this method's mean error, and its root-mean-square error in a change, were: Young's modulus 15% high and 31% (9 cases, and 4 with no value); index 31% high and 76% (10 cases, and 7 with no value); dielectric constant κ 4% low and 23% (13 cases, and 1 with no value). Over amorphous materials of all sorts, they were 1% high and 2% for 50 bond lengths, and 1% high and 13% for 53 coordination numbers. The index did no better than predicting no change. No formation energy or thermal conductivity was compared.", "properties": {"Young's modulus": {"bar": "missed, with an error in a change of 31%, against a bar of 22% and 143% for predicting no change", "least_change_taken_as_resolved": "37%"}, "dielectric constant κ": {"bar": "missed, with an error in a change of 23%, against a bar of 15% and 40% for predicting no change", "least_change_taken_as_resolved": "27%"}, "mean bond length": {"bar": "missed, with an error in a change of 2.7% among films, against a bar of 2% and 22% for predicting no change", "least_change_taken_as_resolved": "4%"}, "mean coordination number": {"bar": "missed, with an error in a change of 13% (15% among films), against a bar of 10% and 69% for predicting no change", "least_change_taken_as_resolved": "17%"}}, "failed": {"refractive index": "an error in a change of 76%, against a bar of 3.5% and 18% for predicting no change"}}, "atoms_in_the_cell": {"C": 80, "H": 68}, "density_g_per_cm3": 2.393, "youngs_modulus_gpa": 338.662, "mean_coordination": 3.788, "mean_bond_length_angstrom": 1.493, "formation_energy_ev_per_atom": 0.219, "pressure_gpa": 32.443, "bulk_modulus_gpa": 254.634, "shear_modulus_gpa": 132.462, "hse06_gap_between_levels_at_gamma_ev": 0.984, "failures": ["It gave no response to a field. The electrons didn't reach self-consistency."], "structure_from_the_learned_potential": {"cubic_cell_side_angstrom": 8.939, "positions_angstrom": {"C": [[7.028, 5.837, 4.27], [1.671, 1.286, 7.285], [3.036, 8.895, 0.539], [7.959, 6.344, 1.112], [7.933, 2.616, 8.337], [8.152, 4.717, 6.995], [2.878, 3.833, 0.976], [0.258, 5.518, 6.154], [5.926, 0.822, 4.166], [2.038, 0.986, 0.786], [8.794, 3.699, 7.816], [4.482, 4.283, 3.346], [4.543, 1.39, 6.557], [6.07, 0.239, 2.82], [3.321, 1.163, 5.713], [3.62, 1.558, 4.289], [8.922, 1.735, 0.094], [3.02, 6.407, 5.37], [7.163, 5.066, 1.27], [2.262, 2.068, 6.186], [8.745, 8.646, 7.558], [0.029, 1.805, 1.553], [2.375, 5.162, 4.716], [0.789, 8.179, 3.078], [0.397, 0.375, 5.391], [0.633, 3.578, 4.778], [7.812, 1.838, 2.238], [2.708, 5.855, 7.847], [1.285, 4.597, 5.635], [5.484, 8.704, 5.074], [2.414, 6.759, 6.73], [7.086, 7.511, 1.515], [0.675, 4.136, 0.042], [5.149, 5.173, 5.604], [1.48, 5.403, 3.504], [4.166, 0.283, 8.801], [6.504, 5.024, 5.265], [8.265, 8.432, 4.936], [4.322, 3.91, 5.698], [6.968, 7.914, 2.926], [2.83, 7.445, 0.969], [0.916, 1.239, 4.342], [3.423, 4.044, 4.435], [4.336, 1.567, 8.057], [6.389, 6.936, 3.85], [5.41, 2.365, 1.901], [5.263, 0.109, 6.349], [1.573, 2.425, 4.884], [8.29, 8.422, 3.471], [3.889, 4.996, 0.813], [1.942, 3.378, 8.835], [6.487, 1.329, 1.835], [6.378, 5.094, 0.034], [4.499, 6.344, 5.369], [5.28, 8.312, 8.667], [8.531, 0.338, 8.85], [8.152, 3.229, 5.027], [7.141, 1.954, 7.266], [5.619, 8.162, 7.354], [5.752, 7.488, 0.829], [0.683, 4.154, 3.358], [5.024, 4.578, 8.791], [6.359, 3.011, 6.581], [5.155, 2.604, 5.76], [0.917, 6.752, 6.636], [1.313, 1.246, 1.914], [0.31, 7.274, 7.875], [5.344, 3.04, 3.219], [8.043, 6.638, 8.533], [1.465, 1.876, 8.661], [5.066, 2.025, 4.306], [7.254, 5.577, 7.843], [5.189, 7.353, 4.543], [3.43, 6.315, 0.118], [4.284, 5.272, 2.239], [0.612, 0.506, 6.692], [1.575, 0.56, 3.177], [7.291, 4.005, 5.947], [2.766, 2.754, 4.059], [3.083, 0.46, 3.382]], "H": [[8.082, 2.198, 5.302], [3.28, 5.039, 7.466], [3.142, 7.367, 2.005], [7.228, 3.001, 0.125], [7.318, 8.729, 5.366], [7.955, 5.599, 3.79], [2.381, 3.629, 7.891], [5.171, 4.896, 3.872], [7.756, 4.17, 1.376], [5.238, 1.996, 8.46], [6.562, 5.098, 2.16], [8.622, 5.845, 5.308], [5.887, 6.357, 0.326], [0.764, 6.141, 3.807], [4.964, 3.514, 8.69], [0.036, 1.638, 3.884], [0.508, 3.16, 7.137], [2.74, 2.925, 6.585], [2.745, 7.256, 4.748], [7.345, 7.453, 8.454], [4.775, 4.957, 7.811], [6.592, 6.01, 7.108], [7.478, 0.315, 0.07], [7.785, 1.443, 6.583], [4.309, 6.713, 8.591], [6.896, 1.165, 4.509], [7.649, 3.324, 4.085], [5.616, 3.103, 1.156], [2.536, 2.782, 3.011], [5.167, 5.878, 2.254], [1.756, 4.16, 6.488], [8.323, 7.421, 5.287], [1.092, 7.407, 8.6], [4.48, 7.55, 3.73], [1.772, 7.259, 1.021], [7.78, 2.169, 3.246], [0.892, 7.738, 2.115], [8.182, 0.512, 3.112], [0.781, 5.192, 0.194], [8.635, 4.369, 2.99], [3.558, 2.266, 8.28], [1.272, 7.557, 3.807], [6.451, 0.962, 0.828], [0.107, 8.697, 0.658], [3.734, 3.976, 6.592], [0.245, 3.778, 0.965], [4.973, 7.403, 1.553], [1.774, 5.439, 8.109], [3.449, 3.007, 1.355], [0.788, 7.461, 5.856], [3.554, 5.944, 2.657], [6.346, 3.418, 3.375], [1.922, 5.775, 2.595], [5.884, 3.554, 7.374], [3.291, 8.443, 3.822], [2.261, 4.147, 1.794], [1.07, 3.435, 2.666], [5.098, 8.857, 2.489], [7.791, 8.492, 7.073], [4.487, 1.859, 1.65], [6.542, 1.188, 7.706], [8.901, 6.33, 1.643], [6.241, 7.368, 7.009], [7.632, 8.332, 1.149], [2.748, 7.77, 6.964], [2.988, 0.133, 5.758], [2.397, 0.492, 7.488], [3.55, 0.495, 2.416]]}}, "structure_relaxed_by_dft": {"cubic_cell_side_angstrom": 8.939, "positions_angstrom": {"C": [[7.022, 5.864, 4.302], [1.677, 1.277, 7.285], [3.048, 8.893, 0.542], [7.969, 6.328, 1.134], [7.939, 2.596, 8.321], [8.158, 4.7, 6.997], [2.868, 3.833, 0.989], [0.261, 5.51, 6.164], [5.935, 0.84, 4.162], [2.045, 0.998, 0.794], [8.804, 3.671, 7.796], [4.493, 4.313, 3.358], [4.548, 1.391, 6.548], [6.089, 0.265, 2.807], [3.322, 1.166, 5.71], [3.632, 1.577, 4.28], [8.925, 1.713, 0.087], [3.004, 6.433, 5.359], [7.158, 5.055, 1.299], [2.257, 2.063, 6.186], [8.75, 8.623, 7.552], [0.033, 1.813, 1.55], [2.373, 5.179, 4.704], [0.807, 8.171, 3.097], [0.413, 0.366, 5.395], [0.629, 3.585, 4.774], [7.811, 1.909, 2.214], [2.736, 5.873, 7.833], [1.291, 4.604, 5.625], [5.432, 8.702, 5.029], [2.41, 6.777, 6.72], [7.109, 7.498, 1.536], [0.686, 4.129, 0.025], [5.136, 5.204, 5.672], [1.472, 5.409, 3.488], [4.167, 0.275, 8.798], [6.49, 5.051, 5.301], [8.267, 8.424, 4.955], [4.315, 3.929, 5.727], [6.967, 7.925, 2.93], [2.826, 7.446, 0.979], [0.926, 1.236, 4.341], [3.431, 4.07, 4.445], [4.35, 1.56, 8.053], [6.37, 6.953, 3.857], [5.387, 2.377, 1.904], [5.256, 0.079, 6.321], [1.574, 2.43, 4.879], [8.293, 8.423, 3.487], [3.872, 4.993, 0.817], [1.951, 3.371, 8.829], [6.49, 1.371, 1.822], [6.375, 5.084, 0.05], [4.484, 6.364, 5.382], [5.303, 8.325, 8.65], [8.526, 0.319, 8.843], [8.143, 3.233, 5.022], [7.138, 1.934, 7.252], [5.575, 8.113, 7.32], [5.775, 7.5, 0.81], [0.671, 4.159, 3.353], [5.009, 4.562, 8.806], [6.359, 3.007, 6.584], [5.152, 2.609, 5.769], [0.922, 6.743, 6.639], [1.329, 1.263, 1.92], [0.324, 7.261, 7.882], [5.352, 3.064, 3.22], [8.051, 6.618, 8.548], [1.471, 1.873, 8.657], [5.079, 2.048, 4.308], [7.266, 5.55, 7.859], [5.125, 7.356, 4.482], [3.424, 6.322, 0.126], [4.276, 5.294, 2.233], [0.626, 0.486, 6.694], [1.586, 0.554, 3.183], [7.279, 4.007, 5.948], [2.771, 2.773, 4.062], [3.097, 0.467, 3.382]], "H": [[8.095, 2.206, 5.323], [3.356, 5.105, 7.436], [3.145, 7.363, 2.017], [7.229, 2.986, 0.105], [7.336, 8.74, 5.397], [7.952, 5.617, 3.825], [2.409, 3.632, 7.895], [5.186, 4.943, 3.849], [7.736, 4.144, 1.404], [5.253, 1.992, 8.456], [6.561, 5.091, 2.196], [8.61, 5.841, 5.331], [5.852, 6.384, 0.351], [0.741, 6.138, 3.798], [4.963, 3.494, 8.716], [0.037, 1.622, 3.898], [0.522, 3.146, 7.114], [2.736, 2.913, 6.588], [2.73, 7.284, 4.741], [7.347, 7.422, 8.459], [4.774, 4.918, 7.816], [6.595, 5.974, 7.113], [7.468, 0.296, 0.052], [7.766, 1.41, 6.562], [4.323, 6.705, 8.641], [6.913, 1.151, 4.514], [7.629, 3.307, 4.087], [5.571, 3.124, 1.161], [2.541, 2.818, 3.012], [5.16, 5.905, 2.209], [1.778, 4.176, 6.475], [8.313, 7.41, 5.3], [1.111, 7.384, 8.605], [4.412, 7.491, 3.658], [1.765, 7.267, 1.035], [7.814, 2.146, 3.248], [0.899, 7.711, 2.139], [8.195, 0.493, 3.168], [0.795, 5.193, 0.155], [8.618, 4.38, 2.984], [3.564, 2.254, 8.267], [1.286, 7.554, 3.833], [6.453, 0.995, 0.815], [0.11, 8.682, 0.652], [3.715, 3.962, 6.614], [0.253, 3.804, 0.958], [4.99, 7.474, 1.546], [1.825, 5.401, 8.077], [3.445, 3.011, 1.368], [0.777, 7.457, 5.866], [3.545, 5.963, 2.659], [6.366, 3.435, 3.344], [1.899, 5.784, 2.57], [5.885, 3.539, 7.384], [3.312, 8.461, 3.839], [2.237, 4.137, 1.802], [1.04, 3.431, 2.657], [5.116, 8.892, 2.466], [7.797, 8.47, 7.063], [4.467, 1.857, 1.666], [6.526, 1.177, 7.696], [8.918, 6.295, 1.658], [6.218, 7.326, 6.988], [7.65, 8.329, 1.183], [2.721, 7.796, 6.948], [2.979, 0.135, 5.733], [2.412, 0.498, 7.498], [3.552, 0.473, 2.407]]}}, "run_times": ["melt and quenches on learned NEPs in LAMMPS, and an anneal on PET-MAD-S 1.6, 6 runs (147 to 148 atoms): 9,344 to 12,452 s each on 4 vCPUs (AMD EPYC).", "r²SCAN+rVV10 relaxation in VASP, 5 runs (147 to 148 atoms): 277 to 862 s each on 16 vCPUs (AMD EPYC, Intel Xeon).", "r²SCAN response to a field in VASP, with no result, 3 runs: 173 to 2,237 s each on 16 vCPUs (AMD EPYC).", "r²SCAN+rVV10 elastic constants in VASP, 5 runs (147 to 148 atoms): 660 to 2,408 s each on 16 vCPUs (AMD EPYC, Intel Xeon).", "HSE06 levels in VASP, 4 runs (147 to 148 atoms): 81 to 290 s each on 16 vCPUs (AMD EPYC).", "r²SCAN optical spectrum in VASP, 4 runs (147 to 148 atoms): 308 to 1,602 s each on 16 vCPUs (AMD EPYC, Intel Xeon).", "r²SCAN response to a field in VASP (148 atoms): 991 s on 16 vCPUs (AMD EPYC).", "r²SCAN+rVV10 force constants in VASP (148 atoms): 412 s on 16 vCPUs (AMD EPYC)."]}